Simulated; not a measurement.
{"formula": "La2Ni2ZnGa3", "space_group": "Cmmm", "property": "orbital make-up of the electronic states", "method": {"name": "r²SCAN, with Löwdin's projections of the states", "program": "our DFT code", "known_error": "In our tests on 61 crystals, our DFT code and VASP agreed within 0.05 eV on a centre and 1 point on a share nine times in ten, but another choice of orbitals often changes a share by 10 to 60% of itself, and typically moves a centre by 0.1 eV, or by 0.3 for an early metal's d and 0.7 for a metal's p."}, "notes": ["Our DFT code projects the states on free atoms' orbitals, made orthogonal by Löwdin's method, and our own script averages over energy, so counts and shares are approximate.", "A shell's centre is the mean energy of the middle 80% of its filled states, over all its element's atoms, and its marks are the means around their 10% and 90% points. Its count includes its share of the bonds, so a formally empty shell has one too.", "In our tests against measurement (in arXiv:1505.05245 and arXiv:2007.11150), r²SCAN put the d states of Zn and Cd 1.6 to 3.2 eV too high.", "Energies are from the Fermi level, and states are counted down to −12 eV, or −17 for La 5d, Zn 3d, Ga 4s and Ga 4p. A shell may have gaps between its marks, so its centre is a mean and needn't be a level. Weight in a distant band can pull a mark far out, and the centre too.", "Densities of states are of both spins, and are converged to about 5%, except beside narrow peaks and in dips. Those at the Fermi level are averaged over about 0.1 eV, so beside a steep edge they take in its tail.", "The rest of the states lies in shells that aren't named, such as most elements' outer s, or in no orbital, as between the atoms. Most metals' empty p shells aren't projected on, so their neighbours' counts and shares take in part of that weight.", "The d shell of La is wide enough to take in part of the neighbours' states, so its weight in the filled states and at the Fermi level can be too high.", "The f shell of La is empty in the free atom, so its count is mixed in from other states, and its weight in the filled states and at the Fermi level depends much on the projection."], "values": {"filled_shells": {"La 5d": {"electrons_per_atom": 2.2, "centre_eV": -2.19, "lower_mark_eV": -6.5, "upper_mark_eV": -0.3}, "La 4f": {"electrons_per_atom": 0.2, "centre_eV": -1.44, "lower_mark_eV": -4.5, "upper_mark_eV": -0.2}, "Ni 3d": {"electrons_per_atom": 8.9, "centre_eV": -1.88, "lower_mark_eV": -3.0, "upper_mark_eV": -1.0}, "Zn 3d": {"electrons_per_atom": 9.9, "centre_eV": -7.38, "lower_mark_eV": -7.6, "upper_mark_eV": -7.1}, "Ga 4s": {"electrons_per_atom": 1.2, "centre_eV": -6.39, "lower_mark_eV": -8.2, "upper_mark_eV": -3.1}, "Ga 4p": {"electrons_per_atom": 2.3, "centre_eV": -2.29, "lower_mark_eV": -6.2, "upper_mark_eV": -0.4}}, "states_at_the_fermi_level_per_eV_per_atom": 0.68, "mean_states_per_eV_per_atom_in_ranges_from_the_fermi_level": {"−1.5 to 0 eV": 0.88, "−0.3 to 0 eV": 0.68, "0 to 0.3 eV": 0.67, "0 to 1.5 eV": 0.52}, "shares_at_the_fermi_level_percent": {"Ga 4p": 33, "La 5d": 33, "Ni 3d": 20, "La 4f": 3, "Ga 4s": 1, "the rest": 10}, "states_at_the_fermi_level_per_eV_per_atom_of_its_element": {"La 5d": 0.9, "La 4f": 0.09, "Ni 3d": 0.53, "Zn 3d": 0.01, "Ga 4s": 0.016, "Ga 4p": 0.6}}, "structure": {"cell": {"a": 4.269, "b": 17.435, "c": 4.235}, "sites": [["La", "4i", 0, 0.3584, 0], ["Ni", "4j", 0, 0.0702, 0.5], ["Zn", "2c", 0.5, 0, 0.5], ["Ga", "2a", 0, 0, 0], ["Ga", "4j", 0, 0.2091, 0.5]], "relaxed_in": "r²SCAN", "starting_structure": "a calculated one, made by putting other elements into a structure from the Materials Project or the Crystallography Open Database and relaxing it with the learned potential PET-OMat"}, "ground_state": {"method": "r²SCAN", "program": "our DFT code", "energy_above_hull_meV_per_atom": 7, "magnetic_order": "none"}, "notes_on_the_results": {"notes": ["Within 1.5 eV of the Fermi level the density of states, per eV and atom and averaged over about 0.1 eV, is highest (1.96) at the lower end of that range. Within 1.5 eV of the Fermi level it is lowest (0.29) at the upper end of that range."]}, "run_times": {"this_property": ["Our DFT code, r²SCAN single point with density of states (8 atoms, 9×9×9 k-mesh, 16×16×16 k-mesh for the density of states): 46 s on 16 vCPUs (AMD EPYC)."]}}